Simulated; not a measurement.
{"formula": "AuGe2S2", "space_group": "C2/m", "property": "lattice thermal conductivity", "of": {"temperature_K": 300}, "method": {"name": "the phonons' Boltzmann equation by relaxation times, with three-phonon and isotope scattering but none by electrons, and wave-like tunnelling between branches, on forces from r²SCAN+rVV10", "program": "The DFT code and phono3py 4.13, with our own scripts for the force constants", "known_error": "In our tests near 300 K, some in PBEsol, crystals that were too anharmonic for this method or had imaginary modes came out at 0.3 to 4 times the measured value."}, "notes": ["The crystal is taken as perfectly ordered, and any mixing of its elements on one kind of site, as in a solid solution, would usually lower the conductivity, and greatly if their masses differ widely.", "An element's sites are numbered in the order in which the structure lists them.", "The supercells' electrons are smeared by 0.2 eV, which weakens any anomaly that comes from the Fermi surface.", "Wavevectors q are in the reciprocal axes of the conventional cell.", "The values leave out spin–orbit coupling."], "caution": "Some of these results are doubtful; see the notes after them.", "structure": {"cell": {"a": 21.173, "b": 3.397, "c": 5.98, "beta": 102.07}, "sites": [["Au", "4i", 0.2251, 0, 0.3044], ["Ge", "4i", 0.1172, 0, 0.4096], ["Ge", "4i", 0.3133, 0, 0.0701], ["S", "4i", 0.1097, 0, 0.7981], ["S", "4i", 0.4491, 0, 0.7237]], "relaxed_in": "r²SCAN+rVV10", "starting_structure": "a calculated one from the Alexandria database"}, "values": {"conductivity_W_per_m_K": null}, "ground_state": {"method": "r²SCAN+rVV10", "program": "dft", "energy_above_hull_meV_per_atom": 54, "magnetic_order": "none"}, "notes_on_the_results": {"notes": ["The conductivity isn't settled, since the fitted force constants give imaginary phonons, among them a long sound wave of 5i cm⁻¹ at q = (0, 0, 1/9) (in the Brillouin zone of C2/m), moving the atoms mostly along b, with 49% of its kinetic energy on Au, 35% on Ge (18% on Ge2 and 17% on Ge1) and 15% on S, which may be the fit's error or a real instability.", "With the imaginary modes simply left out, phono3py gives 1.9 W/(m K) at 300 K, as a mean over directions, with principal values from 0.46 to 3.5. That is by relaxation times and tunnelling, and without four-phonon scattering. It may be far off, and counts as no value. In our test in DFT, five real crystals with modes of up to 110i cm⁻¹ came out at 0.3 to 1.9 times their measured conductivities.", "In r²SCAN+rVV10 the crystal has no gap, or one of under 0.1 eV. Heat that electrons carry, which is most of a good metal's, is left out, and so is their scattering of phonons. In our test, InAs, InSb and black phosphorus, whose calculated gaps are under 0.1 eV, came within 13% of their measured conductivities. Cu, TiC and θ-TaN came within 15% of the lattice's part in published calculations that have that scattering, but W was 4 times as high. Al was about 2 to 3.5 times as high as published even without it. TiN, HfN, TaC and NbC, which were checked for their high values, were 4 to 9 times as high as published lattice parts.", "Its harmonic spectrum, by frozen waves, leaves it unsettled whether any mode is imaginary. The lowest came out at 7i cm⁻¹ at q = (1/8, 1/8, 0)."]}, "run_times": {"this_property": ["Drawing of randomly displaced supercells: 1 s on 4 vCPUs (Intel Xeon).", "r²SCAN+rVV10 single point, 146 runs: from 14 s (30 atoms, 32 k-points) to 82 s (50 atoms, 3×3×3 k-mesh) on 16 vCPUs (AMD EPYC), summing to 66 min.", "phono3py, harmonic phonons, after a fit of force constants to given forces (10 atoms, 918 q-points): 40 s on 16 vCPUs (AMD EPYC).", "phono3py, phonon Boltzmann transport by relaxation times with three-phonon scattering, after a fit of force constants to given forces (10 atoms, 918 q-points): 2.8 min on 16 vCPUs (AMD EPYC).", "Together these used 19 vCPU-hours."]}}